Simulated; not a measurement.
{"step": "TiCpCl3* → Ti(cyclo[CCHCHCHCH])Cl3* + H*", "covered_by": "H*, 9 in the cell, or 6.6 a nm²", "abbreviations": {"Cp": "cyclopentadienyl, C5H5"}, "face": "γ-TiAl(110)", "about": "Part of a network of reactions for the thermal atomic layer deposition of TiAl on itself. The slab was cut from the crystal at rev-vdW-DF2's lattice (a = 2.808, c = 4.064 Å), and is 8.4 Å thick, with its lowest 57% of atoms held and Al outermost. Its indices are those of the usual four-atom cell, whose a is √2 times that one. In rev-vdW-DF2 it had the lowest surface energy, by only 1 to 3%, of 8 endings of 5 low-index faces that aren't polar, each in its smallest cell, at chemical potentials midway between those of the film's equilibria with its two neighbouring solids. In rev-vdW-DF2's tests of this slab with Cl, CO and an adatom, a finer k-mesh than the energies' moved an energy of adsorption by up to 0.02 eV (1.3%), a wider cell (where the site was the same) by 0.02 eV (1.4%), and more held layers by 0.09 eV (6.0%), where the percentages are of those energies' mean size. The film is taken to be this form of the crystal, though it may grow in another, or be amorphous. The clean slab has no moment in rev-vdW-DF2, but r²SCAN+rVV10 has a magnetic state that is 5 meV an atom lower, which isn't used.", "method": "Plane-wave PAW DFT in our DFT code. rev-vdW-DF2 made the structures and vibrations, from starts that learned potentials proposed, and r²SCAN+rVV10, optB88-vdW and RPBE are single points on those structures. optB88-vdW is close kin to rev-vdW-DF2, so their agreement shows little. RPBE has no dispersion, so it binds large fragments too weakly, to the slab and to each other. A star marks what is adsorbed. Energies are electronic, with no zero-point energy unless they say so. PET-MAD ran with D3 dispersion. The slab is Al48Ti36, with its lowest 48 atoms held, in a cell of 1.37 nm² by 27.5 Å, with a dipole correction. Its k-mesh is 2×2 shifted for structures and 3×3 for energies, which are extrapolated from a Gaussian smearing of 0.2 eV. Each energy had a search for lower electronic states. rev-vdW-DF2's also tested for a magnet, and the other methods have spin only where it found one. In a bond or a structure the slab's atoms are marked (s) and the layer's (l), and z is from the slab's highest atom under the layer alone. Atoms count as bonded within 1.22 times the sum of their covalent radii plus 0.1 Å, and hollows of different stacking aren't told apart. Wavenumbers are with the slab held still, so by the reduced mass the stretch of a bond to one of its atoms is too low, by up to about half where that atom is much the lighter. The layer is held still too, so the stretch of a heavy atom's bond to one of its light atoms can be several times too low. The layer's copies are spectators, and whatever the equation names is added to them. Every structure has that same count, which stay whole on the slab but are arranged anew, and its energy is taken against the layer alone, as its own search arranged it, which needn't be the lowest way. What is added can squeeze the spectators into the rest of a small cell, which can cost more than on a wide face at this coverage. Only a metal atom that is added, bare or in a complex, may bond to spectators, and not if one of its ligands is their like. Any other bond to one counts as another species, and so as another step. Whether such a layer would form, or last at a process's temperature, isn't tested here. Each reactant and product is at its lowest found, in a cell of its own with the whole layer. But TiCpCl3* was sought by landing the free molecule, so a lower form may lie behind a barrier. A path may pass through such a form, and the values still count from the given one.", "the_layer_alone_in_rev-vdW-DF2": {"copies_by_their_bonds": {"H to 1 Al and 2 Ti": 8, "H to 2 Al and 2 Ti": 1}}, "search": "The learned potential PET-MAD began 18 scans and 40 guesses with the bonds half made, tried tops in 64 further arrangements of the spectators, and refined the lowest. DFT tried 3 of its lowest paths, and a lower one may exist. Moves between sites, of the spectators too, are taken to be faster than the step.", "known_errors": ["Against 15 barriers of small molecules on Ru, Rh, Ir and NiAl, derived from measurements (three are those of functionals that match molecular beams, one of them RPBE), the mean absolute error was 0.41 eV (46% of the mean size) in rev-vdW-DF2, 0.50 (55%) in r²SCAN+rVV10, 0.35 (39%) in optB88-vdW and 0.16 (18%) in RPBE. On average rev-vdW-DF2 put the 7 from the gas 0.56 eV (77%) too low, the 5 splittings on the surface 0.29 eV (31%) too low and the 3 recombinations 0.28 eV (22%) too high. In rev-vdW-DF2, 29 differences between them of over 0.2 eV (0.87 on average) were 58% off, and 86% had the right sign. So rev-vdW-DF2 missed our pass mark (0.2 eV and 25%, with differences under 50% off and 85% right in sign). RPBE met it. Trends between faces are barely tested. No measured case had a halogen, a precursor or a large ligand, or was on Mo or a silicide.", "In all 26 whole reactions that were checked against tabulated enthalpies (of metal halides, carbonyls and RuO₄), all four methods put the way from the gaseous precursor to the film too far uphill, by a mean 1.6 to 1.9 eV a molecule (47% to 57% of the mean size). Their spread doesn't show this error, and how it's shared among the steps is unknown.", "That check is of clean faces. Among spectators only two values were checked, water's binding among O on Ru and CO's barrier to burning among O on Rh (with 0.44 of a layer, against the measured 0.5), and the mean absolute error was 0.18 eV (20% of the mean size) in rev-vdW-DF2, 0.33 (37%) in r²SCAN+rVV10, 0.18 (21%) in optB88-vdW and 0.27 (30%) in RPBE. These are too few for a pass.", "A lower arrangement may exist. A fragment that is no step's reactant has seldom had such a start.", "Of 161 random states and tops on covered faces, a search twice as long from another seed found one lower by over 0.1 eV for 29 (18%), by 1.12 eV at most, and only a higher one for 25. It found one for 1 of the 2 that had none.", "In 14 random cases with no spin in the narrower cells, VASP's r²SCAN+rVV10 gave the saddles' heights over their two ends within 0.008 eV of this program's on average (1.0% of their mean size), and 0.04 eV at worst."], "outcome": "The top is a saddle that was converged on DFT's forces, with a negative curvature along its mode. DFT relaxations from its two sides gave the structures before and after it. Those could stop at 0.05 eV/Å, so either may be a shelf and no true minimum.", "top_above_the_reactants_eV": {"covered": {"rev-vdW-DF2": 1.29, "r²SCAN+rVV10": 1.34, "optB88-vdW": 1.34, "RPBE": 1.6, "range": "0.31 eV, 22% of their mean size (0.05 eV without RPBE)"}, "clean": {"optB88-vdW": 1.19, "RPBE": 1.73}}, "top_above_the_free_molecule_eV": {"covered": {"rev-vdW-DF2": -0.47, "optB88-vdW": -0.6, "RPBE": 0.93, "signs": "differ, but only by RPBE's"}, "clean": {"r²SCAN+rVV10": 0.13, "optB88-vdW": 0.11, "RPBE": 1.52}}, "rise_of_the_top_from_the_clean_face_eV": {"r²SCAN+rVV10": -0.65, "optB88-vdW": -0.7, "RPBE": -0.58, "signs": "agree"}, "entrance": "PET-MAD pressed the molecule through the layer onto the slab and lifted it off in several ways, and DFT relaxed only the highest point of the lowest one or two, with the height of its centre held and springs that keep its bonds from stretching far, which can raise it. A point whose layer then moved by over 0.8 Å is passed over, so the easiest way in may be lower. It lay 2.4 Å from the slab, and at -0.56 eV against the free molecule in rev-vdW-DF2. So no clear barrier over the gas was seen, but the potential may hide one further in. In rev-vdW-DF2 it takes 0.6 eV/Å to hold it there, so it's on a steep slope, and the top lies elsewhere.", "rates": {"about": "By transition-state theory, at kT/h over the highest in free energy of the top and the two sides, with no tunnelling, diffusion or count of equivalent paths. Where two fragments meet, a constant is per site, and is to be multiplied by both coverages. The adsorbate's atoms vibrate harmonically on a rigid slab, with imaginary modes and those under 50 cm⁻¹ raised to that, which understates the entropy of what is loosely bound. They leave out the layer's own vibrations and the entropy of its arrangements. The products apart have no energy here, so no rise to them is counted.", "°C": [200, 300, 400], "forward": {"rev-vdW-DF2_zero_point_change_to_the_top_eV": -0.2, "rev-vdW-DF2_prefactor_over_the_top_at_300_°C_per_s": "1.3e+12", "log10_rate_constant_per_s": {"rev-vdW-DF2": [0.4, 2.5, 4.0], "r²SCAN+rVV10": [-0.1, 2.1, 3.6], "optB88-vdW": [-0.1, 2.1, 3.6], "RPBE": [-2.8, -0.2, 1.7], "range": [3.2, 2.7, 2.3], "range_without_RPBE": [0.5, 0.4, 0.4]}}, "from_the_gas": {"about": "Of an ideal gas that is trapped at every collision, and then either leaves or takes this step, on 15 sites a nm². It assumes a free way to where the path begins, which may be a ready hole in the layer, so the real chance may be orders of magnitude lower.", "collisions_per_site_and_s_at_10_Pa": [5500.0, 5000.0, 4600.0], "log10_chance_per_collision_if_the_way_in_is_free": {"rev-vdW-DF2": [-0.1, -0.5, -1.0], "r²SCAN+rVV10": [0.0, -0.3, -0.7], "optB88-vdW": [0.0, -0.1, -0.3], "RPBE": [-14.2, -12.6, -11.5], "range": [14.2, 12.5, 11.2], "range_without_RPBE": [0.1, 0.4, 0.7]}}}, "in_rev-vdW-DF2": {"apart": {"TiCpCl3*": "Ti to 2 Al; Cl to 1 Al (×3)", "H*": "H to 1 Al and 2 Ti"}, "along_the_path": {"before": {"eV_against_the_top_on_the_structures_mesh": -1.25, "parting_C8–H9_Å": 1.09, "bonded": "Ti to 1 Al; Cl to 1 Al (×3)"}, "top": {"eV_against_the_top_on_the_structures_mesh": 0.0, "parting_C8–H9_Å": 1.6, "bonded": "Ti to 2 Al; C to 1 Al; H to 2 Al; Cl to 1 Al (×3)"}, "after": {"eV_against_the_top_on_the_structures_mesh": -1.14, "parting_C8–H9_Å": 3.91, "bonded": "Ti to 2 Al; C to 1 Al; H to 1 Al and 2 Ti; Cl to 1 Al (×3)"}}, "at_the_top": {"bonds_to_the_slab_Å": {"Ti1–Al(s)": [2.97, 3.13], "C8–Al(s)": [2.08], "H9–Al(s)": [1.86, 1.91], "Cl12–Al(s)": [2.29], "Cl13–Al(s)": [2.28], "Cl14–Al(s)": [2.31]}, "own_bonds_Å": {"Ti1–C2": 2.37, "Ti1–C4": 2.44, "C2–C4": 1.42, "Ti1–C6": 2.4, "C4–C6": 1.42, "Ti1–C8": 2.26, "C6–C8": 1.43, "Ti1–C10": 2.27, "C2–C10": 1.42, "C8–C10": 1.44, "Ti1–Cl12": 2.6, "Ti1–Cl13": 2.6, "Ti1–Cl14": 2.6}, "bader_charge_e": -2.44, "bader_charges_e": {"Ti1": 1.46, "C2": -0.13, "C4": -0.13, "C6": -0.11, "C8": -0.68, "C10": -0.17, "Cl12": -0.8, "Cl13": -0.8, "Cl14": -0.8}, "work_function_eV": {"the_layer_alone": 3.94, "with_it": 4.0}, "moment_of_the_cell_μB": 1.03, "wavenumbers_cm-1": "1048i 54 61 63 97 123 158 159 173 185 191 202 213 227 241 245 272 320 412 576 630 742 797 804 823 834 872 901 920 1012 1031 1054 1119 1186 1296 1343 1392 1412 3108 3119 3142 3149", "to_the_nearest_spectators_Å": ["H9–H(l) 2.33", "H11–H(l) 2.56", "Cl12–H(l) 2.88"], "structure_Å": "Ti1 0.00 0.00 2.33; C2 -0.30 1.59 4.06; H3 0.52 1.87 4.71; C4 -1.28 0.60 4.32; H5 -1.33 -0.02 5.22; C6 -2.16 0.55 3.21; H7 -2.99 -0.14 3.10; C8 -1.71 1.47 2.21; H9 -2.33 2.55 1.21; C10 -0.58 2.15 2.78; H11 -0.01 2.93 2.29; Cl12 2.30 1.19 2.44; Cl13 -1.45 -2.16 2.35; Cl14 1.75 -1.92 2.50; Al(s) 1.95 1.17 0.17; Al(s) -1.75 1.05 0.18; Al(s) -2.12 3.92 -0.04; Al(s) -1.82 -1.82 0.12; Al(s) 2.00 -1.77 0.21; H(l) -3.59 1.00 0.01; H(l) -0.27 3.90 -0.07; H(l) 3.80 1.06 -0.03"}}, "notes": ["TiCpCl3* is bound differently on the clean face (Cl to 1 Al (×2)), so the two faces' values are of unlike states.", "The two faces' tops are bound in unlike ways, so their difference includes a change of path."], "doubts": ["Some of these results are doubtful; see the notes after them."], "notes_on_the_results": {"doubts": ["TiCpCl3* has a moment, but r²SCAN+rVV10 would make the whole slab a magnet. So that method ran without spin, and its energy includes rev-vdW-DF2's change with spin, of -0.14 eV.", "TiCpCl3* on the clean face has a moment, but r²SCAN+rVV10 would make the whole slab a magnet. So that method ran without spin, and its energy includes rev-vdW-DF2's change with spin, of -0.10 eV.", "TiCpCl3* on the clean face has a moment in RPBE that differs from rev-vdW-DF2's by over 2 μB, so that energy may include the slab's own magnetism.", "The top has a moment, but r²SCAN+rVV10 would make the whole slab a magnet. So that method ran without spin, and its energy includes rev-vdW-DF2's change with spin, of -0.10 eV.", "The clean face's top has a moment, but r²SCAN+rVV10 would make the whole slab a magnet. So that method ran without spin, and its energy includes rev-vdW-DF2's change with spin, of -0.02 eV.", "The clean face's top has a moment in RPBE that differs from rev-vdW-DF2's by over 2 μB, so that energy may include the slab's own magnetism."]}, "run_times": ["a search for a fragment's layers with the learned potential PET-MAD (116 atoms): 2,488 s on 16 vCPUs (AMD EPYC).", "anneals by molecular dynamics, and relaxations with a learned potential, and not DFT (93 atoms): 123 s on one shared H100.", "relaxations with a learned potential, and not DFT (93 atoms): 2 s on one shared H100.", "rev-vdW-DF2 relaxation of a slab in our DFT code, 5 runs (93 atoms): 52 to 96 s each on 16 vCPUs (AMD EPYC, Intel Xeon).", "rev-vdW-DF2 single point on a slab in our DFT code, with a search for lower electronic states, 4 runs (93 to 107 atoms): 56 to 358 s each on 16 vCPUs (AMD EPYC, Intel Xeon).", "a search for a fragment's poses with the learned potential PET-MAD (98 atoms): 738 s on 16 vCPUs (AMD EPYC).", "a search for a step's saddles with the learned potential PET-MAD, 2 runs (98 to 107 atoms): 1,710 to 2,053 s each on 16 vCPUs (Intel Xeon).", "a search for a fragment's poses among spectators with the learned potential PET-MAD (107 atoms): 585 s on 16 vCPUs (AMD EPYC).", "rev-vdW-DF2 search for a saddle and its ends in our DFT code, with the learned potential PET-MAD choosing the steps (107 atoms): 2,361 s on 16 vCPUs (Intel Xeon).", "r²SCAN+rVV10 single point on a slab in our DFT code, with a search for lower electronic states, 2 runs (93 to 107 atoms): 114 to 315 s each on 16 vCPUs (AMD EPYC, Intel Xeon).", "optB88-vdW single point on a slab in our DFT code, with a search for lower electronic states (93 atoms): 100 s on 16 vCPUs (Intel Xeon).", "RPBE single point on a slab in our DFT code, with a search for lower electronic states (93 atoms): 51 s on 16 vCPUs (Intel Xeon).", "rev-vdW-DF2 single point on a slab in our DFT code, with a search for lower electronic states (107 atoms): 138 s on 32 vCPUs (AMD EPYC).", "optB88-vdW single point on a slab in our DFT code, with a search for lower electronic states (107 atoms): 203 s on 32 vCPUs (AMD EPYC).", "RPBE single point on a slab in our DFT code, with a search for lower electronic states (107 atoms): 289 s on 32 vCPUs (AMD EPYC).", "rev-vdW-DF2 force constants of an adsorbate by finite differences in our DFT code, 3 runs (107 atoms): 820 to 1,429 s each on 16 vCPUs (AMD EPYC, Intel Xeon)."]}